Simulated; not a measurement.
{"formula": "C6H10CdCl4N2", "space_group": "P2_1/c", "property": "effective masses", "method": {"name": "r²SCAN+rVV10 without spin–orbit coupling or phonons, as the bare bands' conductivity masses, averaged over each edge's carriers at 300 K", "program": "The DFT code and BoltzTraP2 26.3.1", "known_error": "In our tests against HSE06 with spin–orbit coupling, r²SCAN's mean masses were 8% off for the electrons of 12 semiconductors and 13% off for the holes of nine, which were mostly too light."}, "notes": ["The layers lie in the bc plane.", "A carrier's mass is the harmonic mean over directions.", "The distance to the next band is the least at one k-point, among the states within 0.1 eV of the edge.", "The remaining notes are on the crystal's structure and ground state.", "The gap in r²SCAN+rVV10 is typically 20 to 30% too narrow, by our tests."], "values": {"electron_mass_mₑ": 1.1, "electron_masses_by_direction_mₑ": {"at 8° from c": 0.79, "along b": 0.95, "at 8° from the normal to the bc plane": 2.9}, "electron_mass_within_layers_mₑ": 0.87, "electron_density_of_states_mass_mₑ": 1.2, "effective_density_of_conduction_states_at_300_K_per_cm3": 3.3e+19, "conduction_bottom_at": "Γ", "distance_to_the_next_conduction_band_eV": 0.23, "hole_mass_mₑ": 1.5, "hole_masses_by_direction_mₑ": {"at 2° from the normal to the bc plane": 0.96, "along b": 1.9, "at 2° from c": 2.1}, "hole_mass_within_layers_mₑ": 2.0, "hole_density_of_states_mass_mₑ": 1.4, "effective_density_of_valence_states_at_300_K_per_cm3": 4.2e+19, "valence_top_at": "Γ", "distance_to_the_next_valence_band_eV": 0.13}, "structure": {"cell": {"a": 10.398, "b": 7.354, "c": 7.246, "beta": 94.05}, "sites": [["N", "4e", 0.2376, 0.0348, 0.5696], ["H", "4e", 0.177, 0.552, 0.9916], ["H", "4e", 0.2102, 0.1682, 0.5386], ["H", "4e", 0.2235, 0.0182, 0.7095], ["H", "4e", 0.3356, 0.6892, 0.8257], ["H", "4e", 0.4327, 0.2156, 0.7382], ["Cd", "2a", 0, 0, 0], ["C", "4e", 0.3731, 0.0134, 0.5354], ["C", "4e", 0.4081, 0.6079, 0.9016], ["C", "4e", 0.4629, 0.1216, 0.6346], ["Cl", "4e", 0.0356, 0.6979, 0.8066], ["Cl", "4e", 0.2436, 0.0457, 1.0045]], "relaxed_in": "r²SCAN+rVV10", "starting_structure": "a measured one from the Crystallography Open Database"}, "ground_state": {"method": "r²SCAN+rVV10", "program": "dft", "energy_above_hull_meV_per_atom": 124, "magnetic_order": "none"}, "run_times": {"this_property": ["r²SCAN+rVV10 single point with band energies, 5 runs (46 atoms, 24 k-points): from 14 s (bands at 33 k-points) to 46 s (bands at 320 k-points) on 16 vCPUs (AMD EPYC), summing to 3.0 min.", "BoltzTraP2, band interpolation and Boltzmann transport (46 atoms, 8 bands, 475 irreducible k-points): 4 s on 4 vCPUs (AMD EPYC).", "Together these used 47 vCPU-minutes."]}}